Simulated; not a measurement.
{"formula": "Ag2HgGeS4", "space_group": "Pc", "property": "surface energy and band edges", "of": {"face": "(0 0 1)", "terminations": ["HgS, with Ag at 0.16 Å beneath it as cut", "AgGeS2, with S at 1.85 Å beneath it as cut"]}, "method": {"name": "r²SCAN on a slab", "program": "dft"}, "notes": ["The cut breaks 4.3 Ag–S (2.55 to 2.58 Å), 2.2 Ge–S (2.24 Å) and 2.2 Hg–S (2.54 Å) bonds per nm², for the two new faces together.", "The slab's two sides differ, so its energy and stress are their means, and any pair of numbers is in the order of the terminations.", "The slab is bare and stoichiometric. A learned potential (PET-OMat) chose its cut.", "The values leave out spin–orbit coupling.", "The remaining notes are on the crystal's structure and ground state.", "r²SCAN puts Cu's and Ag's filled d levels too high, so such a compound's gap is typically 0.6 to 1.1 eV too narrow, and can close."], "caution": "Some of these results are doubtful; see the notes after them.", "values": {"mean_surface_energy_J_per_m2": null, "ionisation_energy_eV": null, "electron_affinity_eV": null}, "structure": {"cell": {"a": 6.661, "b": 6.928, "c": 10.405, "beta": 129.46}, "sites": [["Ag", "2a", 0, 0.1512, 0], ["Ag", "2a", 0.2283, 0.317, 0.7537], ["Hg", "2a", 0.7211, 0.3116, 0.2383], ["Ge", "2a", 0.491, 0.1822, 0.4975], ["S", "2a", 0.1596, 0.1835, 0.5001], ["S", "2a", 0.3676, 0.3322, 0.267], ["S", "2a", 0.6081, 0.1179, 0.9922], ["S", "2a", 0.8278, 0.3295, 0.7285]], "relaxed_in": "r²SCAN", "starting_structure": "a calculated one from the Materials Project", "slab": {"atoms": 48, "thickness_A": 24.1, "surface_cell": {"a": 6.66, "b": 6.93, "gamma": 90.0}}}, "ground_state": {"method": "r²SCAN", "program": "dft", "energy_above_hull_meV_per_atom": 0, "magnetic_order": "none"}, "notes_on_the_results": {"notes": ["As cut, the slab has an electric field inside, from a polar cut or from charge that passes between its sides, and it wasn't relaxed. Another termination of this face needn't have one. Such a field tilts a slab's levels, and makes its energy depend on its thickness. So its figures are unreliable, and none is given as a value."], "on_the_method": {"known_error": "None applies, since it gives no value."}}, "run_times": {"this_property": ["The learned potential PET-OMat, first guess at the structure, which DFT may not use (16 atoms): 11 s on 4 vCPUs (AMD EPYC).", "The learned potential PET-OMat, screening and relaxations of candidate slabs, 4 runs (at most 128 atoms): from 89 s (1 face) to 11 min (16 faces) on 16 vCPUs (AMD EPYC), summing to 17 min.", "r²SCAN relaxation in a fixed cell, 4 runs (cell with vacuum): from 47 s (32 atoms, 12 k-points, 6 steps) to 4.0 min (96 atoms, 6 k-points, 7 steps) on 16 vCPUs (AMD EPYC), summing to 8.9 min.", "r²SCAN single point, 21 runs: from 12 s (16 atoms, 100 k-points) to 13 min (144 atoms, 18 k-points, cell with vacuum) on 16 vCPUs, summing to 54 min.", "r²SCAN single point (32 atoms, 6 k-points, cell with vacuum): 40 s on 4 vCPUs (AMD EPYC).", "r²SCAN single point with band energies, 2 runs (cell with vacuum): 3.1 min (48 atoms, 20 k-points, bands at 20 k-points) and 5.5 min (96 atoms, 9 k-points, bands at 14 k-points) on 16 vCPUs (AMD EPYC).", "r²SCAN single point with band energies (16 atoms, 54 k-points, bands at 1 k-point): 37 s on 4 vCPUs (AMD EPYC).", "HSE06 single point with band energies (16 atoms, 54 k-points, bands at 1 k-point): 39 s on 32 vCPUs (AMD EPYC).", "HSE06 single point (32 atoms, 6 k-points, cell with vacuum): 6.0 min on 16 vCPUs (AMD EPYC).", "Together these used 26 vCPU-hours.", "These runs were for 6 cuts of its faces together."]}}